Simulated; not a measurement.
{"formula": "Mg2Pb", "space_group": "Fm-3m", "property": "relaxed structure and formation energy", "method": {"name": "r²SCAN", "program": "our DFT code", "known_error": "On alloys and other crystals with few anions or none in our tests, it missed measured formation enthalpies by 0.05 eV per atom and volumes by 1.5% on average. Its competing phases and elements may have used one too. Put on one zero, their energies agreed within 0.13 meV per atom in nine of ten, but about one magnetic run in fifty ended in another state."}, "notes": ["A learned potential took the relaxation's first steps, and DFT finished it. No distortion of lower symmetry was looked for, except any that an order of spins or orbitals brings, so the crystal may be unstable against one.", "The values with spin–orbit coupling rest on a further run, with no atom moved. All the others leave it out. In our tests on six compounds, our DFT code and VASP differed by 0.01 eV per atom on average in the coupling's effect on the formation energy.", "The hull is built from a list of measured and predicted phases of these elements, in the same method. Most of those were relaxed by a learned potential and then loosely by DFT, which in a few left the potential's cell as it was.", "Without spin–orbit coupling, which lowers free atoms of Tl, Pb, Bi and Po, the cohesive energy is too high.", "The formation energy is relative to hcp Mg and fcc Pb.", "Without spin–orbit coupling, the gap in r²SCAN of a compound of Pb, Bi or Po can be far wider than the real one, as it is in PbTe and Bi₂Te₃.", "With spin–orbit coupling a gap in r²SCAN is usually too narrow, so it needn't be nearer the real one than the gap without."], "caution": "Some of these results are doubtful; see the notes after them.", "values": {"formation_energy_eV_per_atom": -0.173, "energy_above_hull_meV_per_atom": 0, "cohesive_energy_eV_per_atom": 2.25, "band_gap_eV": 0.26, "gap_is_direct": false, "least_direct_gap_eV": 0.66, "density_g_per_cm3": 5.33, "volume_Å3_per_atom": 26.55, "magnetic_order": "none", "formation_energy_with_spin_orbit_eV_per_atom": -0.19, "band_gap_with_spin_orbit_eV": 0.0, "dimensions_of_bonding": 3, "is_polar": false, "nearest_neighbours_Å": {"Mg–Pb": 2.96}, "neighbours": {"Mg": "4 Pb at 2.96 Å and 6 Mg at 3.41 Å", "Pb": "8 Mg at 2.96 Å [cube]"}, "lowest_mixture_of_other_formulas": [{"formula": "Mg9Pb5", "space_group": "R-3", "share_of_atoms": 0.933, "formation_energy_eV_per_atom": -0.133, "structure_is_by_analogy": true}, {"formula": "Mg", "share_of_atoms": 0.067}], "energy_above_that_mixture_meV_per_atom": -50}, "measured": ["Measured at an unlisted temperature: a = 6.815 Å (Fässler and Kronseder, Zeitschrift für Kristallographie - New Crystal Structures 214, 438, 1999; COD 8101623). The relaxed volume is 0.7% larger.", "The measured melting point is 823 K, by thermal analysis (quoted by Zhang et al., Journal of Mining and Metallurgy, Section B: Metallurgy, 2014).", "Measured: density 5.1 g/cm³ (antifluorite).", "Measured: formation enthalpy -52.72 kJ/mol (antifluorite, 300 K).", "Measured: formation enthalpy -52.7 kJ/mol (fluorite, 298 K).", "Measured: formation enthalpy -53 kJ/mol.", "Measured: volume 26.38 Å³/atom (293 K, diffraction)."], "structure": {"cell": {"a": 6.83}, "sites": [["Mg", "8c", 0.25, 0.25, 0.25], ["Pb", "4a", 0, 0, 0]], "relaxed_in": "r²SCAN", "before_relaxation": {"source": "a measured one from the Crystallography Open Database", "space_group": "Fm-3m", "cell": {"a": 6.815}, "sites": [["Mg", "8c", 0.25, 0.25, 0.25], ["Pb", "4a", 0, 0, 0]]}}, "notes_on_the_results": {"notes": ["With a gap as narrow as this crystal's, r²SCAN can put the wrong valley lowest, as it does in Ge.", "An estimate puts this formula's other structure higher. It rests on a stored DFT result in our DFT code's r²SCAN. The nearest is in space group Pnma, and is estimated to lie about 65 meV per atom higher.", "The relaxed crystal is itself among the listed phases, one from the Materials Project, and the Materials Project or the COD lists a sample in its space group.", "No moments survive from a start with parallel spins.", "The band gap is indirect, from Γ to X. The least direct gap lies at Γ.", "With spin–orbit coupling it has no gap, as the valence and conduction bands overlap by at least 0.20 eV."]}, "run_times": {"relaxation_and_ground_state": ["Our DFT code, r²SCAN single point, 5 runs (3 atoms): from 2 s (8×8×8 k-mesh) to 7 s (5×5×5 k-mesh, spin-polarised) on 4 vCPUs, summing to 16 s.", "Our DFT code, r²SCAN relaxation (3 atoms, 6×6×6 k-mesh, 4 steps): 3 s on 4 vCPUs (AMD EPYC 9R45).", "Our DFT code, r²SCAN single point with band energies, 4 runs (3 atoms, 7×7×7 k-mesh): from 3 s (bands at 68 k-points) to 8 s (bands at 26 k-points) on 4 vCPUs, summing to 19 s.", "Our DFT code, r²SCAN+SOC single point with band energies (3 atoms, 5×5×5 k-mesh, bands at 7 k-points): 3 s on 4 vCPUs (Intel Xeon 6975P-C).", "Together these used 2.7 vCPU-minutes."]}}